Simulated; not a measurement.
{"formula": "BaAgScS3", "space_group": "Pnma", "property": "self-trapping of a carrier as a small polaron", "of": {"carrier": "electron"}, "method": {"name": "r²SCAN supercell at one k-point, searched from several distortions in PBEsol, with the carrier's self-interaction avoided by taking its energy from an orbital of the distorted, neutral cell and its forces from a run with a twentieth of it", "program": "VASP 6.6.1, with our DFT code for the permittivities", "known_error": "In 34 cases in oxides and halides, of which only three were free holes, it agreed with measurement on whether a carrier traps itself."}, "notes": ["A starting distortion around a single atom was calculated for Sc and Ba, and for no other element.", "Only a few of the crystal's bonds and sites were distorted, so a trap elsewhere isn't ruled out.", "The remaining notes are on the crystal's structure and ground state.", "r²SCAN puts Cu's and Ag's filled d levels too high, so such a compound's gap is typically 0.6 to 1.1 eV too narrow, and can close."], "values": {"trapping_energy_eV": 0.0}, "structure": {"cell": {"a": 13.721, "b": 4.006, "c": 10.132}, "sites": [["Ag", "4c", 0.0047, 0.25, 0.0959], ["Ba", "4c", 0.2651, 0.25, 0.5464], ["Sc", "4c", 0.4837, 0.25, 0.838], ["S", "4c", 0.1073, 0.25, 0.8612], ["S", "4c", 0.136, 0.25, 0.2666], ["S", "4c", 0.4097, 0.25, 0.0684]], "relaxed_in": "r²SCAN", "starting_structure": "a calculated one from the Open Quantum Materials Database"}, "ground_state": {"method": "r²SCAN", "program": "our DFT code", "energy_above_hull_meV_per_atom": 22, "magnetic_order": "none"}, "notes_on_the_results": {"notes": ["The supercell has 72 atoms, and its images lie 10.1 Å apart. In that cell, at one mean-value k-point, away from Γ, VASP relaxed three starting distortions with PBEsol, in which none bound the electron, and then the likeliest of them with r²SCAN. In r²SCAN, at that k-point, the undistorted cell's lowest empty orbital is 73% on Sc, 16% on Ba and 7% on S, counting only what lies within spheres about the atoms, which would miss much of it if it is s-like.", "No self-trapped electron was found. From the likeliest starting structure it spread too far to count as localised in both functionals, even when the forces that it exerts on the atoms were artificially increased. So the trapping energy is given as 0. A large polaron, wider than the cell, isn't ruled out."]}, "run_times": {"this_property": ["Our DFT code, r²SCAN single point (24 atoms, 20 k-points): 15 s on 4 vCPUs (Intel Xeon).", "Our DFT code, r²SCAN DFPT Γ-point phonons, permittivity and Born charges with their ground state (24 atoms, 48 k-points, further k-points of its own for the field's response): 4.8 min on 16 vCPUs (Intel Xeon)."]}}